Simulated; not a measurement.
{"formula": "NiWO4", "space_group": "C2/m", "property": "magnetic ground state among collinear orders", "method": {"name": "r²SCAN+U (U = 2.4 eV on Ni and 3 eV on W)", "program": "dft", "known_error": "On oxides and halides with a U in our tests, it told rightly whether a magnet has a net moment or is an antiferromagnet in 158 of 184, missed measured ordered moments by 0.3 μB on average, and gave an order to 10 of 11 that really have none. Its competing phases and elements may have used one too. Put on one zero, their energies agreed within 0.13 meV per atom in nine of ten, but about one magnetic run in fifty ended in another state."}, "notes": ["The moments are spins alone, and a site's is that within a sphere whose radius is about 0.4 of its atom's shortest bond.", "A label such as Ni1 counts that element's sites, in the structure's order.", "The values with spin–orbit coupling rest on a further run, with no atom moved and the spins started along c. All the others leave it out.", "In our tests on oxides of divalent Mn or Ni, the gap in r²SCAN with a U was mostly too narrow, by up to 1.8 eV."], "caution": "Some of these results are doubtful; see the notes after them.", "structure": {"cell": {"a": 9.634, "b": 8.781, "c": 7.724, "beta": 114.43}, "sites": [["Ni", "4g", 0, 0.1876, 0], ["Ni", "4i", 0.1873, 0, 0.3429], ["W", "4h", 0, 0.2152, 0.5], ["W", "4i", 0.2159, 0, 0.8631], ["O", "4i", 0.1516, 0, 0.0627], ["O", "4i", 0.1501, 0, 0.5866], ["O", "8j", 0.0049, 0.1503, 0.7392], ["O", "8j", 0.1564, 0.3369, 0.5768], ["O", "8j", 0.162, 0.3439, 0.0794]], "relaxed_in": "r²SCAN+U (U = 2.4 eV on Ni and 3 eV on W)", "starting_structure": "a guess, made by putting other elements into another crystal's structure, and relaxing or resizing it with learned potentials"}, "values": {"magnetic_order": "ferromagnetic", "kind_of_order_is_decided_in_this_method": false, "net_moment_μB_per_formula_unit": 2.0, "magnetisation_T": 0.31, "site_moments_μB": {"Ni1": 1.7, "Ni2": 1.7, "O1": 0.09, "O2": 0.03, "O3": 0.06, "O4": 0.04, "O5": 0.04}, "with_spin_orbit": {"sizes_of_spin_moments_μB": {"Ni": 1.7}, "net_spin_moment_μB_per_formula_unit": 2.0}, "without_it_on_the_same_k_points": {"sizes_of_spin_moments_μB": {"Ni": 1.7}, "net_spin_moment_μB_per_formula_unit": 2.0}, "list_of_orders": [{"order": "parallel spins", "energy_meV_per_magnetic_atom": 0}, {"order": "spins opposed in none of the Ni1–Ni2 pairs at 3.01 Å, all of the Ni2–Ni2 pairs at 4.92 Å, none of the Ni1–Ni1 pairs at 4.94 Å and all of the Ni2–Ni2 pairs at 5.11 Å", "energy_meV_per_magnetic_atom": 0.1}, {"order": "spins opposed in none of the Ni1–Ni2 pairs at 3.01 Å, half of the Ni2–Ni2 pairs at 4.92 Å, half of the Ni1–Ni1 pairs at 4.94 Å and all of the Ni2–Ni2 pairs at 5.11 Å", "energy_meV_per_magnetic_atom": 0.5}, {"order": "spins opposed in all of the Ni1–Ni2 pairs at 3.01 Å, none of the Ni2–Ni2 pairs at 4.92 Å, none of the Ni1–Ni1 pairs at 4.94 Å and none of the Ni2–Ni2 pairs at 5.11 Å", "energy_meV_per_magnetic_atom": 3.4}]}, "ground_state": {"method": "r²SCAN+U", "program": "dft", "energy_above_hull_meV_per_atom": 35}, "notes_on_the_results": {"notes": ["By their coarse meshes of k-points, the list's energies can be several meV off.", "The crystal lies 35 meV per atom above another structure of this formula, a measured one (COD 8103678) in space group P2/c.", "The magnetic order is undecided, since the lowest states are too close to rank with confidence. One of them has opposed spins and no net moment, and the values are for another.", "This is the lowest state found from 24 collinear starts. The list's distances and energies, per Ni, are from rougher runs with fewer k-points, on the structure relaxed from parallel spins. With the full k-points, and relaxed only where that promised a gain, the best other state lies 0.2 meV per Ni higher. The gap depends on the order: in r²SCAN+U and on the same k-points, another state, with opposed spins and no net moment, has a gap that is 0.25 eV wider. The list leaves out further states, from +0.7 up."]}}